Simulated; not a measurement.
{"formula": "Tl2VI4Cl2", "space_group": "C2/m", "property": "effective masses", "method": {"name": "r²SCAN+U+rVV10 without spin–orbit coupling or phonons, as the bare bands' conductivity masses, averaged over each edge's carriers at 300 K", "program": "The DFT code and BoltzTraP2 26.3.1"}, "notes": ["A carrier's mass is the harmonic mean over directions.", "The distance to the next band is the least at one k-point, among the states within 0.1 eV of the edge.", "A density-of-states mass is that of one band with both spins which would hold as many carriers.", "Spin–orbit coupling on its heavy atoms can change the masses markedly.", "The moments are held in their order, which a real crystal may have lost at 300 K. Another order, even of nearly the same energy, can halve or double a heavy mass.", "These masses can depend strongly on the U, and with the same U two codes differed by a quarter in one of our tests. Real carriers in such a crystal may hop as small polarons, which are left out.", "Coordinates of k are in the reciprocal axes of the conventional cell.", "The remaining notes are on the crystal's structure and ground state.", "In our tests on five chlorides and bromides, the gap in r²SCAN with a U was up to 1.5 eV too narrow.", "r²SCAN+U+rVV10 can choose the wrong magnetic order, or give one to a crystal that really has none.", "A U can give moments to a compound with one d electron that really has none, as it does the metal SrVO₃, and VO₂, whose ions really pair."], "caution": "Some of these results are doubtful; see the notes after them.", "values": {"electron_mass_mₑ": 5.8, "electron_masses_by_direction_mₑ": {"at 3° from the normal to the bc plane": 3.6, "at 3° from c": 7.7, "along b": 8.9}, "electron_density_of_states_mass_mₑ": 7.9, "effective_density_of_conduction_states_at_300_K_per_cm3": 5.6e+20, "conduction_bottom_at": "near k = (0.08, 0, 0.39)", "distance_to_the_next_conduction_band_of_its_spin_eV": 0.01, "distance_to_the_conduction_bottom_of_the_other_spin_eV": 0.95, "hole_mass_mₑ": 1.3, "hole_masses_by_direction_mₑ": {"along b": 0.89, "at 25° from [101]": 1.3, "at 12° from [10−1]": 2.6}, "hole_density_of_states_mass_mₑ": 3.1, "effective_density_of_valence_states_at_300_K_per_cm3": 1.3e+20, "valence_top_at": "zone-boundary point k = (0, 0, 0.5)", "distance_to_the_next_valence_band_of_its_spin_eV": 0.0, "distance_to_the_valence_top_of_the_other_spin_eV": 0.01}, "structure": {"cell": {"a": 12.131, "b": 7.983, "c": 6.081, "beta": 94.54}, "sites": [["Tl", "4i", 0.3608, 0, 0.2226], ["V", "2a", 0, 0, 0], ["I", "8j", 0.1172, 0.2479, 0.2398], ["Cl", "4i", 0.1264, 0, 0.7583]], "relaxed_in": "r²SCAN+U+rVV10 (U = 1 eV on V)", "starting_structure": "a calculated one from the Alexandria database"}, "ground_state": {"method": "r²SCAN+U+rVV10", "program": "dft", "energy_above_hull_meV_per_atom": 102, "magnetic_order": "ferromagnetic", "kind_of_order_is_decided_in_this_method": false}, "notes_on_the_results": {"notes": ["HSE06 puts the conduction bottom at zone-boundary point k = (0, 0, 0.5), so the electrons' masses may differ from these.", "The gap of these bands, 0.54 eV, is well under HSE06's, 1.27, but HSE06 can overstate the gaps of such compounds, so either may be the nearer.", "The real crystal may be a metal, without these band edges.", "The remaining notes are on the crystal's structure and ground state.", "The crystal's strongest bonds, judged by their lengths, formed layers before its relaxation, and now form a three-dimensional network.", "The magnetic order is undecided, since the lowest states are too close to rank with confidence."], "on_the_method": {"known_error": "We have no test on magnets or on bands as narrow as its electrons', whose masses depend strongly on the functional and the U, and whose real carriers often hop as small polarons."}}, "run_times": {"this_property": ["r²SCAN+U+rVV10 single point with band energies, 7 runs (9 atoms, 192 k-points, spin-polarised): from 12 s (bands at 2 k-points) to 55 s (bands at 320 k-points) on 16 vCPUs (Intel Xeon), summing to 4.0 min.", "BoltzTraP2, band interpolation and Boltzmann transport (9 atoms, 11 bands, 612 irreducible k-points): 29 s on 4 vCPUs (Intel Xeon).", "Together these used 66 vCPU-minutes."]}}